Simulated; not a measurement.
{"subject": "Diffusion of Te along the coincidence interface of Ir(111) with Ti-terminated TiN(111)", "series": ["Solutes and the host's own atoms diffusing along the coincidence interface of Ir(111) with Ti-terminated TiN(111), in which the moving element changes", "Diffusion of Te along interfaces of Ir (fcc), in which the liner or cap changes"], "method": "Plane-wave PAW r²SCAN, at a cutoff of 570 eV, with no spin–orbit coupling, zero-point energy, tunnelling or entropy. The periodic cell has 187 sites and one defect, 10.9 Å from its images. Its size is fixed, as are the atoms at its second interface, 13.4 Å away through the Ir and 9.4 Å on the other side. The perfect crystal's cell has 108 sites, and meshes that are about as dense. A learned potential proposed the defect's forms and the hops between them, some of several atoms at once, from 4.5 Å into the Ir, where heights are negative, to 1.0 Å beyond the interface. The guest wasn't tried on the sites of the TiN or inside that, where it may lie lower. An optimiser of ours then relaxed on r²SCAN's forces the forms that might be lowest, and the forms and saddles of the lowest routes, aiming at 0.03 eV/Å, on 4 k-points and with a Gaussian smearing of 0.25 eV. Those runs had no spin. It passed by those of the host's hops that the potential, corrected by the case's DFT results, put about 0.3 eV or more under their route's top. For some lesser hop it found only a path that stays under the route's top, and no saddle. Hops in which atoms pass from site to site in a ring round the cell were left out. Each relaxed hop was traced from end to end, in steps that move no atom by more than about 1 Å, so a short one may have no points but its ends and its top. No frequencies were calculated. Each energy is a single point on 25 k-points, with a search for lower electronic states, extrapolated from a smearing of 0.15 eV. There the program solves a few k-points and interpolates to the rest, and the search's trials take a coarser mesh. The other methods are such single points on r²SCAN's deciding structures, on 25 k-points, scaled to their own volume of Ir: PBEsol (480 eV, lengths × 0.9959) and RPBE (480 eV, lengths × 1.011). Lengths, charges and moments are r²SCAN's. A route is a chain of hops that carries Te on without end, at least partly along the named direction, and its migration barrier is its highest point over that defect's lowest form. A guest and its vacancy or extra atom travel together, within about half the cell's width, so routes on which they part are left out. Each activation energy counts from the lowest state in its own cell, so where the interface binds the mover it can have a higher one than the crystal and still carry more. An activation energy adds the cost of forming that defect from the lowest state of Te in the same cell, with the host's atoms taken from or given to the perfect crystal.", "known_errors": "In random cases without a gap, a second search, twice as hard and on another potential, changed the easiest direction's value by 0.03 eV on average (2% of the mean value), and by over 0.1 eV in 4 of 32, and the other direction's by 0.02 eV on average (1% of the mean value), and by over 0.1 eV in 3 of 32. In tests, mostly of metals' grain boundaries, a new search in a cell of about twice the area changed the easiest direction's value by 0.15 eV on average (8% of the mean value), and by over 0.1 eV in 7 of 12, and the other direction's by 0.13 eV on average (6% of the mean value), and by over 0.1 eV in 3 of 11. One ordered boundary or interface at 0 K isn't a real one, which is more disordered and has many routes.", "lab_check": "This sort missed its lab check, of activation energies along wires' interfaces. Differences between liners or caps were off by 0.39 eV, or 128% of their measured size. Real liners and caps are often amorphous, and ours are crystals.", "clean_interface": {"method": "r²SCAN", "surface_cells_of_wire_and_partner": [16, 13], "angle_between_their_shortest_lattice_vectors_deg": 13.9, "wire_strain_percent": 0, "partner_principal_strains_percent": [0.8, 0.8], "wire_thickness_A": 13.4, "partner_thickness_A": 9.4, "wire_atoms_in_a_full_layer": 16, "wire_atoms_added_at_the_interface": 0, "wires_outer_layers": [{"atoms": 16, "spacing_from_the_partners_first_layer_A": 2.2}], "pairs_across_the_interface": {"Ir-N": {"shortest_A": 3.36}, "Ir-Ti": {"shortest_A": 2.41, "within_3.61_A": {"pairs_per_nm2": 46.9, "mean_A": 2.88}}}, "work_of_separation_J_m2": 5.85, "work_of_parting_one_layer_within_the_wire_J_m2": 3.65, "found_by": "learned potentials' searches over translations and the number of the wire's atoms, with the lowest forms relaxed in r²SCAN. The orientation and termination were chosen, and the interface was kept sharp."}, "doubts": ["Some of these results are doubtful; see the notes after them."], "in_the_perfect_crystal": [{"defect": "Te on a site", "searched": {"PET-MAD": {"starts": 5, "forms": 1}, "r²SCAN": {"forms": 1}}, "forms": [{"form": "A", "Te": {"neighbours_A": {"Ir": [2.76, 2.76, 2.77, 2.77, 2.77, 2.77, 2.77, 2.77, 2.77, 2.77, 2.77, 2.77]}, "next_atom_beyond_those_A": 3.84, "Voronoi_volume_A3": 15.0, "from_the_nearest_Ir_site_A": 0.0, "Bader_charge_e": 0.73}, "over_the_lowest_form_eV": {"r²SCAN": 0.0}}], "lowest_form_over_the_lowest_state_of_Te_here_eV": {"r²SCAN": 0.0, "PBEsol": 0.0, "RPBE": 0.0}}, {"defect": "Te in place of Ir, with one Ir vacancy", "searched": {"PET-MAD": {"starts": 20, "forms": 4, "paths": 8}, "r²SCAN": {"forms": 2, "paths": 2, "further_tops_looked_at": 1}}, "forms": [{"form": "A", "Te": {"neighbours_A": {"Ir": [2.65, 2.66, 2.66, 2.66, 2.78, 2.78, 2.88, 2.88, 2.88, 2.88, 2.99]}, "next_atom_beyond_those_A": 3.65, "Voronoi_volume_A3": 16.6, "from_the_nearest_Ir_site_A": 0.25, "Bader_charge_e": 0.69}, "emptiest_Ir_site_before_it_was_emptied": {"neighbours_A": {"Ir": [2.72, 2.72, 2.72, 2.72, 2.72, 2.72, 2.72, 2.72, 2.72, 2.72, 2.72, 2.72]}, "next_atom_beyond_those_A": 3.84, "Voronoi_volume_A3": 14.2}, "nearest_atom_to_that_site_now_A": 2.47, "Te_to_that_A": 2.47, "over_the_lowest_form_eV": {"r²SCAN": 0.0}}, {"form": "B", "Te": {"neighbours_A": {"Ir": [2.75, 2.76, 2.76, 2.76, 2.76, 2.77, 2.77, 2.77, 2.77, 2.77, 2.8, 2.8]}, "next_atom_beyond_those_A": 3.83, "Voronoi_volume_A3": 15.0, "from_the_nearest_Ir_site_A": 0.01, "Bader_charge_e": 0.7}, "emptiest_Ir_site_before_it_was_emptied": {"neighbours_A": {"Ir": [2.72, 2.72, 2.72, 2.72, 2.72, 2.72, 2.72, 2.72, 2.72, 2.72, 2.72, 2.72]}, "next_atom_beyond_those_A": 3.84, "Voronoi_volume_A3": 14.2}, "nearest_atom_to_that_site_now_A": 2.64, "Te_to_that_A": 4.7, "over_the_lowest_form_eV": {"r²SCAN": 0.79}}], "lowest_form_over_the_lowest_state_of_Te_here_eV": {"r²SCAN": 0.82, "PBEsol": 1.07, "RPBE": 0.8}, "main_hops": [{"hop": 1, "between_forms": ["A", "A"], "atoms_that_move_A": [["Te", 2.21]], "Te_at_the_top": {"neighbours_A": {"Ir": [2.48, 2.48, 2.48, 2.48]}, "next_atom_beyond_those_A": 3.04, "Voronoi_volume_A3": 18.4, "Bader_charge_e": 0.76}, "top_over_its_two_ends_eV": {"r²SCAN": [0.71, 0.71]}, "top_over_the_lowest_form_eV": {"r²SCAN": 0.71}}, {"hop": 2, "between_forms": ["A", "B"], "atoms_that_move_A": [["Ir", 2.6]], "Ir_at_the_top": {"neighbours_A": {"Ir": [2.48, 2.49, 2.49, 2.51, 2.84, 2.91, 2.92, 2.99]}, "next_atom_beyond_those_A": 3.41, "Voronoi_volume_A3": 17.7, "Bader_charge_e": 0.06}, "top_over_its_two_ends_eV": {"r²SCAN": [2.74, 1.95]}, "top_over_the_lowest_form_eV": {"r²SCAN": 2.74}}], "lowest_route_in_any_direction": {"hops_in_a_repeat": 7, "repeat_A": 2.72, "highest_hop": 2, "migration_barrier_eV": {"r²SCAN": 2.74, "PBEsol": 2.85, "RPBE": 2.55}}}, {"defect": "Te as an interstitial, or on a site beside an interstitial Ir atom", "not_calculated": "The learned potential put this defect's forms, and any routes that it found, over 1 eV above another's."}], "at_the_interface": [{"defect": "Te on a site", "searched": {"PET-MAD": {"starts": 28, "forms": 12}, "r²SCAN": {"forms": 4}}, "forms": [{"form": "A", "Te": {"height_A": -3.26, "neighbours_A": {"Ir": [2.74, 2.74, 2.77, 2.77, 2.8, 2.82, 2.82, 2.82, 2.84, 2.84, 2.86, 2.87]}, "next_atom_beyond_those_A": 3.78, "Voronoi_volume_A3": 15.6, "from_the_nearest_Ir_site_A": 0.09, "Bader_charge_e": 0.6}, "over_the_lowest_form_eV": {"r²SCAN": 0.0}}, {"form": "B", "Te": {"height_A": -3.26, "neighbours_A": {"Ir": [2.75, 2.75, 2.76, 2.77, 2.77, 2.78, 2.82, 2.83, 2.83, 2.85, 2.86, 2.86]}, "next_atom_beyond_those_A": 3.74, "Voronoi_volume_A3": 15.6, "from_the_nearest_Ir_site_A": 0.09, "Bader_charge_e": 0.62}, "over_the_lowest_form_eV": {"r²SCAN": 0.04}}], "lowest_form_over_the_lowest_state_of_Te_here_eV": {"r²SCAN": 0.0, "PBEsol": 0.0, "RPBE": 0.0}}, {"defect": "Te in place of Ir, with one Ir vacancy", "searched": {"PET-MAD": {"starts": 292, "forms": 275, "paths": 842}, "r²SCAN": {"forms": 28, "paths": 12, "further_tops_looked_at": 10}}, "forms": [{"form": "A", "Te": {"height_A": -3.3, "neighbours_A": {"Ir": [2.71, 2.74, 2.74, 2.74, 2.81, 2.86, 2.86, 2.86, 2.9, 2.9, 3.02]}, "next_atom_beyond_those_A": 3.63, "Voronoi_volume_A3": 17.4, "from_the_nearest_Ir_site_A": 0.21, "Bader_charge_e": 0.57}, "emptiest_Ir_site_before_it_was_emptied": {"height_A": -3.39, "neighbours_A": {"Ir": [2.67, 2.68, 2.69, 2.7, 2.71, 2.71, 2.72, 2.74, 2.74, 2.74, 2.78, 2.8]}, "next_atom_beyond_those_A": 3.8, "Voronoi_volume_A3": 14.3}, "nearest_atom_to_that_site_now_A": 2.48, "Te_to_that_A": 2.49, "over_the_lowest_form_eV": {"r²SCAN": 0.0}}, {"form": "B", "Te": {"height_A": -3.04, "neighbours_A": {"Ir": [2.65, 2.69, 2.7, 2.7, 2.8, 2.83, 2.84, 2.88, 2.97, 3.0, 3.04]}, "next_atom_beyond_those_A": 3.61, "Voronoi_volume_A3": 17.1, "from_the_nearest_Ir_site_A": 0.38, "Bader_charge_e": 0.6}, "emptiest_Ir_site_before_it_was_emptied": {"height_A": -1.22, "neighbours_A": {"Ti": [2.41], "Ir": [2.67, 2.67, 2.67, 2.69, 2.69, 2.7, 2.72, 2.73, 2.74]}, "next_atom_beyond_those_A": 3.47, "Voronoi_volume_A3": 14.5}, "nearest_atom_to_that_site_now_A": 2.19, "Te_to_that_A": 2.3, "over_the_lowest_form_eV": {"r²SCAN": 0.06}}, {"form": "C", "Te": {"height_A": -1.15, "neighbours_A": {"Ir": [2.65, 2.7, 2.73, 2.74, 2.76, 2.84, 2.88, 3.12], "Ti": [2.76, 2.78]}, "next_atom_beyond_those_A": 3.38, "Voronoi_volume_A3": 17.2, "from_the_nearest_Ir_site_A": 0.32, "Bader_charge_e": 0.09}, "emptiest_Ir_site_before_it_was_emptied": {"height_A": -1.1, "neighbours_A": {"Ti": [2.43, 3.06, 3.12], "Ir": [2.65, 2.69, 2.71, 2.74, 2.74, 2.75, 2.75, 2.76, 2.8]}, "next_atom_beyond_those_A": 3.67, "Voronoi_volume_A3": 14.6}, "nearest_atom_to_that_site_now_A": 2.3, "Te_to_that_A": 2.42, "over_the_lowest_form_eV": {"r²SCAN": 0.89}}, {"form": "D", "Te": {"height_A": -1.11, "neighbours_A": {"Ir": [2.62, 2.67, 2.69, 2.71, 2.83, 2.9, 2.96], "Ti": [2.72, 2.88, 3.05]}, "next_atom_beyond_those_A": 3.31, "Voronoi_volume_A3": 17.5, "from_the_nearest_Ir_site_A": 0.29, "Bader_charge_e": 0.04}, "emptiest_Ir_site_before_it_was_emptied": {"height_A": -1.04, "neighbours_A": {"Ti": [2.63, 2.66, 3.02], "Ir": [2.66, 2.69, 2.69, 2.71, 2.74, 2.78, 2.79, 2.81, 2.82]}, "next_atom_beyond_those_A": 3.56, "Voronoi_volume_A3": 14.6}, "nearest_atom_to_that_site_now_A": 2.42, "Te_to_that_A": 2.42, "over_the_lowest_form_eV": {"r²SCAN": 1.23}}, {"form": "E", "Te": {"height_A": -1.15, "neighbours_A": {"Ir": [2.65, 2.67, 2.69, 2.73, 2.79, 2.81, 2.81, 2.91, 3.2], "Ti": [2.78, 2.83, 3.14]}, "next_atom_beyond_those_A": 3.66, "Voronoi_volume_A3": 15.7, "from_the_nearest_Ir_site_A": 0.15, "Bader_charge_e": 0.18}, "emptiest_Ir_site_before_it_was_emptied": {"height_A": -1.08, "neighbours_A": {"Ti": [2.52, 2.81], "Ir": [2.66, 2.71, 2.72, 2.74, 2.76, 2.76, 2.77, 2.78, 2.8]}, "next_atom_beyond_those_A": 3.22, "Voronoi_volume_A3": 14.8}, "nearest_atom_to_that_site_now_A": 2.34, "Te_to_that_A": 5.24, "over_the_lowest_form_eV": {"r²SCAN": 1.33}}, {"form": "F", "Te": {"height_A": -1.18, "neighbours_A": {"Ti": [2.64, 3.11, 3.14], "Ir": [2.64, 2.65, 2.69, 2.76, 2.79, 2.8, 2.88, 2.9, 2.94]}, "next_atom_beyond_those_A": 3.65, "Voronoi_volume_A3": 15.7, "from_the_nearest_Ir_site_A": 0.16, "Bader_charge_e": 0.17}, "emptiest_Ir_site_before_it_was_emptied": {"height_A": -1.08, "neighbours_A": {"Ti": [2.52, 2.81], "Ir": [2.66, 2.71, 2.72, 2.74, 2.76, 2.76, 2.77, 2.78, 2.8]}, "next_atom_beyond_those_A": 3.22, "Voronoi_volume_A3": 14.8}, "nearest_atom_to_that_site_now_A": 2.42, "Te_to_that_A": 4.46, "over_the_lowest_form_eV": {"r²SCAN": 1.6}}], "lowest_form_over_the_lowest_state_of_Te_here_eV": {"r²SCAN": 0.61, "PBEsol": 0.78, "RPBE": 0.59}, "main_hops": [{"hop": 1, "between_forms": ["F", "C"], "atoms_that_move_A": [["Ir", 2.35], ["Te", 2.33]], "Te_at_the_top": {"height_A": -1.07, "neighbours_A": {"Ir": [2.52, 2.53, 2.57, 2.61, 3.03], "Ti": [2.75, 2.76, 3.13]}, "next_atom_beyond_those_A": 3.17, "Voronoi_volume_A3": 17.3, "Bader_charge_e": 0.17}, "top_over_its_two_ends_eV": {"r²SCAN": [0.8, 1.52]}, "top_over_the_lowest_form_eV": {"r²SCAN": 2.41}}, {"hop": 2, "between_forms": ["one that isn't listed", "one that isn't listed"], "atoms_that_move_A": [["Ir", 2.56]], "Ir_at_the_top": {"height_A": -0.82, "neighbours_A": {"Ti": [2.48, 2.5, 2.71], "Ir": [2.54, 2.57, 2.69]}, "next_atom_beyond_those_A": 3.13, "Voronoi_volume_A3": 17.6, "Bader_charge_e": -0.79}, "top_over_the_lowest_form_eV": {"r²SCAN": 2.45}}, {"hop": 3, "between_forms": ["one that isn't listed", "one that isn't listed"], "atoms_that_move_A": [["Ir", 2.45]], "Ir_at_the_top": {"height_A": -0.8, "neighbours_A": {"Ti": [2.4, 2.54, 2.79], "Ir": [2.6, 2.63, 2.67]}, "next_atom_beyond_those_A": 3.17, "Voronoi_volume_A3": 18.1, "Bader_charge_e": -0.85}, "top_over_the_lowest_form_eV": {"r²SCAN": 2.46}}, {"hop": 4, "between_forms": ["D", "E"], "atoms_that_move_A": [["Ir", 2.16]], "Ir_at_the_top": {"height_A": -0.77, "neighbours_A": {"Ti": [2.39, 2.51, 2.83], "Ir": [2.56, 2.6, 2.69]}, "next_atom_beyond_those_A": 3.17, "Voronoi_volume_A3": 18.0, "Bader_charge_e": -0.83}, "top_over_its_two_ends_eV": {"r²SCAN": [1.24, 1.14]}, "top_over_the_lowest_form_eV": {"r²SCAN": 2.47}}], "lowest_route_along_[-101]": {"hops_in_a_repeat": 29, "repeat_A": {"[-101]": 5.44, "[1-21]": 9.42}, "highest_hop": 4, "migration_barrier_eV": {"r²SCAN": 2.47, "PBEsol": 2.46, "RPBE": 2.29}}, "lowest_route_along_[1-21]": {"hops_in_a_repeat": 29, "repeat_A": {"[-101]": 5.44, "[1-21]": 9.42}, "highest_hop": 4, "migration_barrier_eV": {"r²SCAN": 2.47, "PBEsol": 2.46, "RPBE": 2.29}}}, {"defect": "Te as an interstitial, or on a site beside an interstitial Ir atom", "not_calculated": "The learned potential put this defect's forms, and any routes that it found, over 1 eV above another's."}], "result": {"in the perfect crystal": {"carried_in_r²SCAN_by": "Te in place of Ir, with one Ir vacancy", "activation_energy_eV": {"r²SCAN": 3.57, "PBEsol": 3.92, "RPBE": 3.34}}, "along [-101]": {"carried_in_r²SCAN_by": "Te in place of Ir, with one Ir vacancy", "activation_energy_eV": {"r²SCAN": 3.08, "PBEsol": 3.24, "RPBE": 2.88}}, "along [1-21]": {"carried_in_r²SCAN_by": "Te in place of Ir, with one Ir vacancy", "activation_energy_eV": {"r²SCAN": 3.08, "PBEsol": 3.24, "RPBE": 2.88}}, "segregation_energy_eV_negative_if_bound": {"r²SCAN": -0.59, "PBEsol": -0.58, "RPBE": -0.56}, "easiest_top_over_the_lowest_state_in_the_perfect_crystal_eV": {"r²SCAN": 2.49, "PBEsol": 2.67, "RPBE": 2.32}, "easiest_direction_less_the_perfect_crystal_eV": {"r²SCAN": -0.49, "PBEsol": -0.68, "RPBE": -0.46}, "agreement": "The methods agree on the sign. In r²SCAN, PBEsol and RPBE the activation energy is lower along the interface. They span 0.22 eV, or 32% of the largest.", "with_the_segregation_energy_counted": {"about": "That difference plus the segregation energy is the change in the activation energy of the flux of Te, while it's dilute and in equilibrium with the perfect crystal. A strongly bound one soon fills its sites, and then gains less.", "easiest_direction_less_the_perfect_crystal_eV": {"r²SCAN": -1.08, "PBEsol": -1.26, "RPBE": -1.03}, "agreement": "The methods agree on the sign. In r²SCAN, PBEsol and RPBE that flux has a lower activation energy along the interface. They span 0.23 eV, or 18% of the largest."}, "log10_rates": {"about": "The common logarithm of (kT/h) exp(−E/kT), per second, with that activation energy as E. The prefactor is assumed, and entropies and correlation are left out, so it may be off by a few powers of ten.", "at_100_C": {"easiest direction": {"r²SCAN": -28.7, "PBEsol": -30.9, "RPBE": -26.0, "spread": 4.9}, "perfect crystal": {"r²SCAN": -35.3, "PBEsol": -40.1, "RPBE": -32.2, "spread": 7.9}}, "at_400_C": {"easiest direction": {"r²SCAN": -9.9, "PBEsol": -11.1, "RPBE": -8.4, "spread": 2.7}, "perfect crystal": {"r²SCAN": -13.6, "PBEsol": -16.2, "RPBE": -11.9, "spread": 4.3}}}}, "structures": {"of": "Te in place of Ir, with one Ir vacancy, at the interface, relaxed in r²SCAN", "cell_A": [[10.8748, 0.0, 0.0], [-5.4374, 9.4178, 0.0], [5.4374, -3.1393, 22.7769]], "interface_at_z_A": 11.39, "symbols": "N N N N N N N N N N N N N Ti Ti Ti Ti Ti Ti Ti Ti Ti Ti Ti Ti Ti Ir Ir Ir Ir Ir Ir Ir Ir Ir Ir Ir Ir Ir Ir Ir Ir Ti Ti Ti Ti Ti Ti Ti Ti Ti Ti Ti Ti Ti N N N N N N N N N N N N N Ti Ti Ti Ti Ti Ti Ti Ti Ti Ti Ti Ti Ti N N N N N N N N N N N N N Ti Ti Ti Ti Ti Ti Ti Ti Ti Ti Ti Ti Ti Ir Ir Ir Ir Ir Ir Ir Ir Ir Ir Ir Ir Ir Ir Ir Ir Ir Ir Ir Ir Ir Ir Ir Ir Ir Ir Ir Ir Ir Ir Ir Ir Ir Ir Ir Ir Ir Ir Ir Ir Ir Ir Ir Ir Ir Ir Ir Ir Ir Ir Ir Ir Ir Ir Ir Ir Ir Ir Ir Ir Ir Ir Ir Ir Ir Ir Ir Ir Ir Ir Ir Ir Ir Ir Ir Ir Ir Ir Te", "lowest_form_A": [[10.06, 3.41, 18.51], [12.15, 1.18, 18.54], [2.07, 4.09, 18.52], [14.24, -1.0, 18.51], [4.22, 1.89, 18.58], [4.96, 4.81, 18.58], [-0.0, 6.28, 18.48], [6.3, -0.26, 18.52], [7.12, 2.71, 18.58], [7.94, 5.58, 18.52], [8.32, -2.42, 18.51], [9.21, 0.51, 18.54], [11.26, -1.7, 18.54], [8.82, 2.23, 19.69], [10.87, -0.0, 19.68], [11.68, 2.86, 19.7], [12.95, -2.13, 19.7], [2.96, 0.66, 19.69], [3.66, 3.53, 19.69], [9.62, 5.13, 19.69], [5.07, -1.48, 19.69], [5.98, 1.4, 19.69], [6.66, 4.48, 19.69], [1.62, 5.77, 19.69], [8.0, -0.73, 19.7], [4.53, 6.53, 19.69], [-0.0, 6.28, 21.84], [4.01, -0.76, 21.88], [2.68, 1.65, 21.89], [1.41, 3.98, 21.88], [2.77, 6.32, 21.88], [6.72, -0.77, 21.88], [5.36, 1.6, 22.01], [4.14, 3.97, 22.01], [5.53, 6.27, 21.89], [9.54, -0.8, 21.83], [8.1, 1.49, 21.89], [6.81, 3.85, 22.01], [8.18, 6.21, 21.88], [12.23, -0.75, 21.83], [10.84, 1.55, 21.83], [9.53, 3.86, 21.88], [7.48, 7.19, 12.5], [9.64, 4.94, 12.5], [4.88, -1.43, 12.39], [0.9, 2.88, 12.5], [1.78, 5.86, 12.52], [7.94, -0.66, 12.54], [2.88, 0.73, 12.47], [3.82, 3.64, 12.49], [4.62, 6.55, 12.52], [10.87, -0.01, 12.54], [5.82, 1.47, 12.46], [6.69, 4.29, 12.5], [8.81, 2.14, 12.51], [-1.68, 6.71, 13.6], [0.47, 4.6, 13.62], [1.21, 7.52, 13.6], [2.55, 2.41, 13.68], [3.37, 5.31, 13.68], [9.6, -1.19, 13.68], [4.58, 0.23, 13.63], [5.44, 3.13, 13.7], [6.25, 6.0, 13.68], [12.54, -0.52, 13.65], [7.51, 1.0, 13.68], [8.36, 3.84, 13.68], [10.49, 1.7, 13.67], [7.94, 5.54, 14.85], [10.06, 3.38, 14.86], [-0.0, 6.29, 14.8], [12.15, 1.2, 14.87], [2.11, 4.1, 14.85], [2.93, 7.02, 14.87], [3.34, -0.98, 14.84], [4.19, 1.92, 14.85], [5.01, 4.82, 14.87], [11.28, -1.7, 14.88], [6.25, -0.24, 14.83], [7.11, 2.66, 14.86], [9.21, 0.5, 14.89], [9.62, 5.07, 16.08], [11.73, 2.89, 16.09], [1.67, 5.8, 16.08], [2.94, 0.7, 16.1], [3.77, 3.61, 16.11], [4.59, 6.52, 16.1], [5.02, -1.46, 16.07], [5.86, 1.45, 16.11], [6.69, 4.34, 16.11], [12.96, -2.19, 16.09], [7.93, -0.71, 16.09], [8.79, 2.19, 16.1], [10.88, -0.0, 16.1], [8.37, 3.88, 17.34], [10.47, 1.7, 17.32], [0.43, 4.59, 17.33], [12.55, -0.5, 17.32], [2.51, 2.39, 17.33], [3.33, 5.3, 17.34], [9.2, 6.75, 17.32], [4.61, 0.23, 17.33], [5.44, 3.14, 17.38], [6.26, 6.04, 17.33], [6.68, -1.93, 17.32], [7.54, 0.97, 17.33], [9.6, -1.2, 17.32], [-4.08, 8.66, 1.38], [-0.03, 1.56, 1.38], [-1.41, 3.93, 1.4], [-2.73, 6.32, 1.4], [-1.34, 8.67, 1.4], [2.7, 1.56, 1.38], [1.31, 3.91, 1.41], [-0.01, 6.28, 1.44], [1.39, 8.61, 1.4], [5.46, 1.57, 1.36], [4.06, 3.91, 1.37], [2.74, 6.24, 1.4], [4.09, 8.62, 1.38], [8.16, 1.56, 1.36], [6.78, 3.94, 1.36], [5.44, 6.29, 1.36], [-2.72, 7.87, 3.6], [1.35, 0.8, 3.57], [-0.03, 3.13, 3.6], [-1.38, 5.5, 3.61], [0.0, 7.86, 3.61], [4.07, 0.8, 3.6], [2.7, 3.13, 3.59], [1.36, 5.48, 3.61], [2.72, 7.84, 3.6], [6.78, 0.79, 3.58], [5.43, 3.13, 3.6], [4.08, 5.46, 3.58], [5.43, 7.85, 3.58], [9.5, 0.78, 3.58], [8.13, 3.14, 3.6], [6.79, 5.5, 3.59], [-1.36, 7.09, 5.81], [2.71, 0.01, 5.81], [1.35, 2.34, 5.81], [-0.01, 4.71, 5.8], [1.36, 7.08, 5.82], [5.45, -0.0, 5.83], [4.07, 2.34, 5.82], [2.71, 4.69, 5.8], [4.06, 7.04, 5.77], [8.12, 0.01, 5.8], [6.78, 2.35, 5.82], [5.42, 4.7, 5.81], [6.76, 7.08, 5.82], [10.88, 0.02, 5.77], [9.5, 2.35, 5.82], [8.13, 4.73, 5.81], [-0.01, 6.29, 7.96], [4.1, -0.75, 7.99], [2.72, 1.57, 8.04], [1.32, 3.9, 8.01], [2.7, 6.16, 8.01], [5.46, 1.56, 8.03], [4.08, 3.88, 8.03], [5.44, 6.23, 8.04], [8.12, 1.67, 8.04], [6.77, 3.94, 8.04], [8.13, 6.33, 8.01], [12.22, -0.76, 8.04], [10.86, 1.62, 8.04], [9.47, 3.97, 8.01], [1.3, 5.49, 10.18], [0.18, 7.91, 10.04], [4.17, 0.77, 10.28], [2.68, 3.11, 10.31], [4.06, 5.45, 10.31], [2.75, 7.73, 10.41], [6.86, 0.73, 10.28], [5.45, 3.14, 10.35], [6.81, 5.56, 10.3], [5.54, 7.85, 10.48], [9.51, 0.79, 10.46], [8.15, 3.23, 10.32], [-1.36, 5.61, 10.18], [-2.66, 7.93, 10.29], [1.32, 0.8, 10.33], [-0.08, 3.17, 10.3], [9.32, -0.79, 8.08]], "top_of_the_easiest_route_A": [[10.06, 3.41, 18.51], [12.15, 1.18, 18.54], [2.07, 4.09, 18.52], [14.24, -1.0, 18.51], [4.22, 1.89, 18.58], [4.96, 4.81, 18.58], [-0.0, 6.28, 18.48], [6.3, -0.26, 18.52], [7.12, 2.71, 18.58], [7.94, 5.58, 18.52], [8.32, -2.42, 18.51], [9.21, 0.51, 18.54], [11.26, -1.7, 18.54], [8.82, 2.23, 19.69], [10.87, -0.0, 19.68], [11.68, 2.86, 19.7], [12.95, -2.13, 19.7], [2.96, 0.66, 19.69], [3.66, 3.53, 19.69], [9.62, 5.13, 19.69], [5.07, -1.48, 19.69], [5.98, 1.4, 19.69], [6.66, 4.48, 19.69], [1.62, 5.77, 19.69], [8.0, -0.73, 19.7], [4.53, 6.53, 19.69], [-0.0, 6.28, 21.84], [4.01, -0.76, 21.88], [2.68, 1.65, 21.89], [1.41, 3.98, 21.88], [2.77, 6.32, 21.88], [6.72, -0.77, 21.88], [5.36, 1.6, 22.01], [4.14, 3.97, 22.01], [5.53, 6.27, 21.89], [9.54, -0.8, 21.83], [8.1, 1.49, 21.89], [6.81, 3.85, 22.01], [8.18, 6.21, 21.88], [12.23, -0.75, 21.83], [10.84, 1.55, 21.83], [9.53, 3.86, 21.88], [7.5, 7.21, 12.52], [9.62, 4.96, 12.52], [4.9, -1.4, 12.51], [0.83, 2.95, 12.57], [1.76, 5.89, 12.5], [7.9, -0.66, 12.49], [2.87, 0.72, 12.5], [3.68, 3.54, 12.28], [4.58, 6.5, 12.47], [10.82, 0.08, 12.54], [5.79, 1.47, 12.49], [6.66, 4.28, 12.49], [8.76, 2.16, 12.5], [-1.7, 6.72, 13.62], [0.44, 4.64, 13.65], [1.21, 7.53, 13.63], [2.5, 2.41, 13.72], [3.35, 5.31, 13.64], [9.6, -1.17, 13.62], [4.57, 0.26, 13.68], [5.38, 3.15, 13.65], [6.23, 6.0, 13.66], [12.51, -0.5, 13.64], [7.49, 1.0, 13.68], [8.33, 3.85, 13.67], [10.46, 1.72, 13.67], [7.92, 5.54, 14.85], [10.02, 3.38, 14.88], [-0.01, 6.29, 14.82], [12.13, 1.2, 14.89], [2.1, 4.13, 14.84], [2.92, 7.05, 14.85], [3.32, -0.96, 14.86], [4.17, 1.94, 14.84], [4.98, 4.82, 14.82], [11.26, -1.7, 14.86], [6.26, -0.22, 14.85], [7.1, 2.67, 14.86], [9.18, 0.5, 14.86], [9.61, 5.08, 16.08], [11.72, 2.91, 16.09], [1.67, 5.81, 16.07], [2.92, 0.72, 16.1], [3.76, 3.62, 16.1], [4.58, 6.52, 16.09], [5.0, -1.44, 16.08], [5.84, 1.46, 16.11], [6.66, 4.35, 16.1], [12.94, -2.18, 16.09], [7.93, -0.71, 16.09], [8.77, 2.19, 16.1], [10.86, -0.0, 16.1], [8.36, 3.88, 17.34], [10.46, 1.7, 17.32], [0.42, 4.59, 17.33], [12.54, -0.5, 17.32], [2.5, 2.4, 17.33], [3.33, 5.31, 17.34], [9.19, 6.75, 17.33], [4.6, 0.24, 17.34], [5.43, 3.14, 17.37], [6.25, 6.04, 17.33], [6.68, -1.93, 17.33], [7.54, 0.98, 17.33], [9.6, -1.2, 17.32], [-4.06, 8.65, 1.38], [-0.01, 1.55, 1.38], [-1.39, 3.91, 1.41], [-2.71, 6.32, 1.4], [-1.33, 8.66, 1.4], [2.72, 1.56, 1.36], [1.33, 3.89, 1.4], [0.01, 6.27, 1.44], [1.41, 8.61, 1.4], [5.47, 1.56, 1.36], [4.08, 3.89, 1.37], [2.75, 6.23, 1.4], [4.11, 8.61, 1.38], [8.18, 1.55, 1.37], [6.8, 3.93, 1.37], [5.46, 6.28, 1.37], [-2.7, 7.86, 3.6], [1.38, 0.78, 3.59], [0.0, 3.12, 3.6], [-1.34, 5.48, 3.62], [0.03, 7.84, 3.61], [4.11, 0.79, 3.59], [2.74, 3.12, 3.59], [1.38, 5.47, 3.61], [2.75, 7.82, 3.59], [6.83, 0.77, 3.6], [5.46, 3.13, 3.59], [4.1, 5.47, 3.59], [5.46, 7.84, 3.59], [9.54, 0.76, 3.59], [8.17, 3.12, 3.6], [6.81, 5.48, 3.6], [-1.33, 7.05, 5.8], [2.76, -0.01, 5.81], [1.39, 2.31, 5.83], [0.02, 4.67, 5.81], [1.4, 7.04, 5.8], [5.48, -0.01, 5.8], [4.11, 2.33, 5.81], [2.74, 4.66, 5.82], [4.1, 7.04, 5.81], [8.2, -0.0, 5.8], [6.82, 2.35, 5.8], [5.45, 4.69, 5.81], [6.81, 7.06, 5.79], [10.91, -0.01, 5.82], [9.55, 2.34, 5.82], [8.16, 4.71, 5.81], [0.04, 6.25, 7.97], [4.17, -0.78, 8.0], [2.8, 1.54, 8.06], [1.38, 3.84, 8.05], [2.75, 6.18, 8.03], [6.88, -0.8, 8.0], [5.5, 1.56, 8.03], [4.12, 3.87, 8.03], [5.45, 6.23, 8.0], [9.53, -0.8, 7.99], [8.18, 1.57, 8.03], [6.8, 3.92, 8.01], [8.16, 6.3, 8.01], [12.3, -0.77, 8.0], [10.91, 1.56, 8.12], [9.49, 3.93, 8.01], [1.33, 5.39, 10.18], [0.17, 7.76, 10.22], [4.3, 0.69, 10.26], [2.05, 1.94, 10.62], [3.94, 5.22, 10.37], [2.84, 7.68, 10.32], [6.94, 0.73, 10.33], [5.48, 3.09, 10.29], [6.78, 5.58, 10.32], [9.54, 0.79, 10.37], [8.12, 3.2, 10.3], [-1.35, 5.54, 10.17], [-2.51, 7.88, 10.32], [-0.16, 3.19, 10.32], [5.66, 8.01, 10.25]]}, "notes_on_the_results": {"doubts": ["For Te in place of Ir, with one Ir vacancy, at the interface: the host can rebuild around it into a structure that is 0.43 eV lower in r²SCAN, at the relaxations' settings. That was set aside, so its forms here are only metastable, and a route through rebuilt ones might have a lower top."]}, "run_times": ["search for forms and paths on the learned potential PET-MAD, 18 runs (107 to 187 atoms): 2 to 2,348 s each on 8 vCPUs (AMD EPYC, Intel Xeon).", "search for forms and paths on the learned potential PET-MAD, 2 runs (186 to 188 atoms): 6,673 to 9,360 s each on 16 vCPUs (AMD EPYC, Intel Xeon).", "force constants on the learned potential PET-MAD, from which DFT's optimiser starts, 17 runs (186 to 187 atoms): 67 to 449 s each on 8 vCPUs (AMD EPYC, Intel Xeon).", "r²SCAN relaxations of forms, paths and saddles in the DFT code, 19 runs (186 to 187 atoms): 27 to 231 s each on one H100.", "r²SCAN single point, with a search for lower electronic states, in the DFT code, 17 runs (107 to 187 atoms): 42 to 96 s each on one H100.", "PBEsol stresses of the perfect crystal, for its lattice, in the DFT code (1 atoms): 5 s on 16 vCPUs (AMD EPYC).", "PBEsol single point, with a search for lower electronic states, in the DFT code, 9 runs (107 to 187 atoms): 24 to 57 s each on one H100.", "RPBE stresses of the perfect crystal, for its lattice, in the DFT code (1 atoms): 5 s on 16 vCPUs (AMD EPYC).", "RPBE single point, with a search for lower electronic states, in the DFT code, 9 runs (107 to 187 atoms): 23 to 56 s each on one H100.", "r²SCAN single point, with a search for lower electronic states, in the DFT code, 2 runs (108 to 187 atoms): 49 to 126 s each on one H200.", "PBEsol single point, with a search for lower electronic states, in the DFT code, 2 runs (108 to 187 atoms): 20 to 70 s each on one H200.", "RPBE single point, with a search for lower electronic states, in the DFT code, 2 runs (108 to 187 atoms): 27 to 78 s each on one H200.", "r²SCAN relaxations of forms, paths and saddles in the DFT code, 5 runs (107 to 108 atoms): 413 to 1,141 s each on 8 vCPUs (AMD EPYC 9755)."]}